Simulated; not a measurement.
{"material": "amorphous Ni₆₈Si₂₇Ta₅", "nominal_atomic_percent": {"Ni": 68.0, "Si": 27.0, "Ta": 5.0}, "how_its_cells_were_made": "The learned potential PET-MAD-S 1.6 cooled 6 melts of about 100 atoms (starting temperature 1700 to 2000 K) at 18 to 180 K/ps, with its pressure corrected to DFT's, to 45% of their starting temperature, and then to 300 K in a few ps. VASP, in r²SCAN at one k-point, without spin, then relaxed each glass's atoms and volume at 0 K. So fast a quench leaves more disorder than a real glass has, and the composition may really crystallise or unmix.", "cell": "Number 6 of 6. One cell's values scatter about the glass's.", "atoms_in_the_cell": {"Ni": 69, "Si": 27, "Ta": 6}, "structure": {"method": "A learned potential's quench, relaxed in r²SCAN by VASP.", "cubic_cell_side_angstrom": 10.478, "positions_angstrom": {"Ni": [[6.76, 0.62, 4.47], [0.29, 2.04, 4.33], [0.72, 3.99, 0.0], [5.96, 7.41, 0.25], [9.01, 9.91, 7.88], [1.69, 2.9, 8.33], [5.7, 7.22, 6.52], [8.46, 3.17, 6.23], [3.13, 9.22, 3.5], [1.93, 8.6, 10.33], [0.28, 3.94, 5.96], [2.7, 0.81, 9.73], [1.72, 6.2, 9.79], [7.19, 0.57, 2.03], [2.42, 5.02, 5.7], [6.71, 7.61, 2.78], [0.63, 10.34, 9.04], [5.49, 5.61, 1.82], [8.25, 1.99, 8.48], [2.93, 2.14, 1.27], [3.62, 0.88, 4.96], [6.75, 3.09, 4.39], [9.23, 5.75, 9.5], [0.68, 9.43, 6.82], [1.96, 0.77, 2.99], [9.92, 3.73, 8.25], [3.44, 7.13, 1.0], [7.57, 7.3, 5.01], [8.84, 0.24, 10.28], [9.19, 3.69, 3.78], [8.4, 8.77, 1.5], [4.74, 9.3, 7.39], [3.27, 4.92, 8.34], [2.46, 0.74, 7.21], [0.59, 8.77, 4.53], [5.79, 5.53, 8.28], [0.72, 4.99, 3.74], [9.99, 10.26, 2.83], [8.13, 6.88, 7.49], [6.85, 4.97, 10.37], [4.1, 7.25, 8.83], [5.49, 5.66, 4.31], [5.1, 0.95, 0.34], [1.31, 8.34, 2.21], [3.77, 7.11, 5.13], [4.42, 9.33, 9.93], [2.88, 9.14, 5.92], [6.63, 0.1, 8.65], [9.33, 0.01, 5.24], [0.9, 0.78, 0.89], [5.91, 2.97, 9.04], [2.97, 4.52, 1.04], [8.27, 8.13, 9.69], [6.92, 5.11, 6.12], [7.13, 9.28, 6.47], [0.22, 6.6, 5.99], [7.69, 5.48, 3.37], [5.44, 0.95, 6.45], [8.69, 3.48, 10.35], [9.66, 4.88, 1.7], [4.47, 3.33, 5.19], [5.14, 3.29, 0.9], [2.27, 7.11, 7.26], [3.11, 5.59, 3.2], [3.98, 2.73, 7.46], [5.14, 9.38, 1.92], [2.62, 3.08, 3.62], [10.22, 7.11, 0.67], [9.46, 2.06, 1.66]], "Si": [[6.32, 8.08, 8.51], [10.39, 1.97, 9.69], [3.05, 10.11, 1.29], [10.37, 9.3, 0.61], [2.6, 9.15, 8.28], [7.72, 0.98, 6.59], [4.55, 5.48, 10.21], [4.52, 0.82, 8.51], [2.24, 2.68, 5.87], [4.71, 3.91, 3.03], [8.59, 1.56, 3.69], [1.02, 5.23, 7.8], [7.98, 6.46, 1.12], [7.92, 9.32, 3.69], [6.17, 3.09, 6.77], [7.17, 1.78, 0.04], [7.79, 4.43, 8.24], [3.54, 3.03, 9.72], [1.37, 6.0, 1.68], [1.75, 6.98, 4.34], [8.99, 5.32, 5.3], [4.5, 7.37, 2.96], [9.26, 8.34, 6.1], [1.44, 0.27, 5.07], [0.93, 3.08, 2.16], [4.49, 5.32, 6.43], [6.69, 9.62, 0.24]], "Ta": [[7.31, 3.5, 2.04], [10.42, 1.52, 7.02], [0.04, 7.76, 8.59], [4.77, 1.31, 2.89], [5.3, 9.12, 4.8], [9.62, 7.16, 3.26]]}}, "density": {"method": "The volume that VASP's r²SCAN gave after the learned potential's quench.", "known_error": "Against 31 measured amorphous metals it was 3% high on average, and its root-mean-square error in a change was 9%.", "g_per_cm3": 8.51}, "resistivity": {"method": "Calculated by the Kubo–Greenwood formula, in r²SCAN without spin, by our plane-wave PAW DFT code, at 500 eV on a shifted 3×3×3 mesh. The formula's delta function is broadened to a half-width of 0.1 eV at 1/e of its height. The conductivity is averaged over the axes. The structure is VASP's relaxed one, with no thermal motion, so the temperature enters only by the Fermi function. Spin–orbit coupling, localisation beyond the cell, and a real sample's impurities, voids and surfaces are left out.", "known_error": "It narrowly missed our bar on 93 measured amorphous metals with under 40% of Mn, Fe and Co. It was about 10% low on average, and the root-mean-square error of the logarithm was 26% (32% among films), against 53% for one constant. By a split made afterwards, the 71 that are based on transition metals give 21% against 28%, with 83% of clearly different pairs in the right order, where our bar is 85%. All ten that measure over 300 µΩ cm came out at 0.4 to 0.7 of that. Only one of the 93 held nitrogen, and none was a boride or phosphide of an early transition metal.", "at_300_k_microohm_cm": 155.0, "at_other_broadenings_microohm_cm": {"0.05 eV": 166.0, "0.2 eV": 152.0, "0.4 eV": 153.0}, "notes_on_the_results": {"cautions": ["Among the checked alloys that were calculated at 100 to 200 µΩ cm, one constant did as well as this method (22%), so a small difference from another such alloy may not be real."]}}, "density_of_states": {"method": "Our sums over the same levels, in r²SCAN without spin, by our plane-wave PAW DFT code, each broadened by exp(−x²/s²) with s = 0.15 eV, and counting both spins.", "known_error": "It wasn't checked against measurements. A measured Sommerfeld coefficient is larger than the bare one, by the electrons' coupling to vibrations and spins.", "at_the_fermi_level_per_ev_and_atom": 0.56}, "run_times": ["r²SCAN ground state and Kubo–Greenwood sums in our DFT code (102 atoms): 183 s on 16 vCPUs (AMD EPYC)."]}